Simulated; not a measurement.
{"formula": "Bi2Se2S", "space_group": "Pnma", "property": "point defect", "of": {"defect": "S on Se's site", "site": ["Se", "4c", 0.2217, 0.25, 0.2994]}, "method": {"name": "HSE06 supercell at one k-point, with the atoms held where r²SCAN+rVV10 left them after a search in PBEsol, and corrected for its size", "program": "VASP 6.6.1, with our DFT code for the band gap and the permittivities, and pydefect 0.10.1 for the correction"}, "notes": ["Charges from +2 to −2 were calculated, in a supercell of 60 atoms whose images lie 11.4 Å apart. There, at one mean-value k-point, away from Γ, VASP relaxed 17 defect structures with PBEsol, and then, with r²SCAN+rVV10, the best at each charge that the defect held. A relaxation stops, often at its first step in the second functional, once it is predicted to gain under 4 meV more in the first or 8 meV in the second, and that gain is counted. One that runs out of steps may have up to 50 meV left. The size correction (after Kumagai and Oba) uses a static permittivity of 21 to 110 by axis. Of two sites it is on the one that is lowest at a charge of 0, by 0.01 eV in PBEsol. Its other charges were started only there, and on another site its levels may differ.", "An electron that might trap itself beside it wasn't sought. Only the nearest neighbours are listed, so longer bonds may be left out.", "The remaining notes are on the crystal's structure and ground state.", "Without spin–orbit coupling, the gap in r²SCAN+rVV10 of a compound of Pb, Bi or Po can be far wider than the real one, as it is in PbTe and Bi₂Te₃.", "With spin–orbit coupling a gap in r²SCAN+rVV10 is usually too narrow, so it needn't be nearer the real one than the gap without."], "caution": "Some of these results are doubtful; see the notes after them.", "structure": {"cell": {"a": 11.651, "b": 4.084, "c": 11.366}, "sites": [["Bi", "4c", 0.0131, 0.25, 0.1656], ["Bi", "4c", 0.3387, 0.25, 0.9627], ["Se", "4c", 0.0526, 0.25, 0.6337], ["Se", "4c", 0.2217, 0.25, 0.2994], ["S", "4c", 0.3815, 0.25, 0.5546]], "relaxed_in": "r²SCAN+rVV10", "starting_structure": "a calculated one from the Materials Project"}, "values": {"host_band_gap_eV": 1.54, "stable_charges": null, "transition_levels": [{"charges": "+2/0", "above_valence_band_eV": null, "below_conduction_band_eV": null}]}, "ground_state": {"method": "r²SCAN+rVV10", "program": "our DFT code", "energy_above_hull_meV_per_atom": 9, "magnetic_order": "none"}, "notes_on_the_results": {"notes": ["VASP then ran HSE06 on two of the defect's structures and on the perfect cell, with the atoms held. Those are the states that were stable in r²SCAN or might become so, and the hybrid hasn't tested any other charge. The valence-band top is the perfect cell's highest level, moved by r²SCAN's step from its k-point to the true top, and the gap of 1.5 eV is HSE06's by our DFT code. These values leave out spin–orbit coupling, which narrows the ground state's gap by 0.47 eV.", "As the Fermi level rises through the gap, the defect's charge seems to go from +2 to 0. (+2/0) isn't settled: at a charge of +1, its electron might trap itself in so polar a crystal, and no distortion that would trap it was calculated. Whatever that state's energy, the charges +2 and 0 cross 0.38 eV above the valence-band top and 1.15 eV below the conduction-band bottom. The charge of 0 may not be stable at all, since the state at a charge of +1 may lie lower. No negative state was found to be stable in the gap.", "Counting from the valence-band top, the study from r²SCAN+rVV10's energies, in the same gap, has (+2/0) unsettled at 0.24 eV.", "At a charge of 0, it has 4 Bi at 2.73 to 3.54 Å and 1 S at 3.43 Å, where Se had 4 Bi at 2.85 to 3.42 Å and 1 S at 3.45 Å. At a charge of +2, it has 4 Bi at 2.70 to 3.41 Å and 1 S at 3.63 Å, where Se had 4 Bi at 2.85 to 3.42 Å and 1 S at 3.45 Å, and 2 S atoms have moved 0.7 to 0.8 Å off their sites, and two S have formed a bond of 2.10 Å.", "The remaining notes are on the crystal's structure and ground state.", "The crystal lies 9 meV per atom above another structure of this formula, one built by analogy with a form of Bi₂Te₂S, in space group R-3m.", "The ground state's band edges weren't searched for again with spin–orbit coupling, so its gap with that may be too wide."], "on_the_method": {"known_error": "This sort of defect wasn't checked systematically, but donors' levels deeper than 0.1 eV were 0.3 eV from measured ones on average, and anion vacancies' 0.5 eV."}}, "run_times": {"this_property": ["Our DFT code, r²SCAN single point, 2 runs (20 atoms): 18 s (20 k-points) and 24 s (84 k-points) on 4 vCPUs.", "Our DFT code, r²SCAN single point with band energies, 3 runs (20 atoms, 20 k-points): from 26 s (bands at 24 k-points) to 33 s (bands at 18 k-points) on 4 vCPUs (Intel Xeon), summing to 91 s.", "Our DFT code, HSE06 single point with band energies (20 atoms, 32 k-points, bands at 4 k-points): 3.4 min on 32 vCPUs (AMD EPYC).", "Our DFT code, r²SCAN single point with band energies (20 atoms, 63 k-points, bands at 4 k-points): 36 s on 4 vCPUs (AMD EPYC).", "Our DFT code, r²SCAN DFPT Γ-point phonons, permittivity and Born charges with their ground state (20 atoms, 40 k-points, further k-points of its own for the field's response): 3.8 min on 16 vCPUs (AMD EPYC).", "pydefect, finite-size charge corrections, 15 runs: 2 to 4 s each on 4 vCPUs, summing to 49 s.", "Its runs, timed or not, include those on the perfect crystal, and the semilocal search for the defect's structures."]}}